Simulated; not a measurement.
{"property": "capture of carriers at a defect's level", "host": "wurtzite GaN", "formula": "GaN", "space_group": "P6_3mc", "defect": "Mg on a site of Ga next to P on a site of N", "symbol": "Mg_Ga–P_N", "level": "(0/-1)", "series": ["Capture at the levels of Mg_Ga–P_N in wurtzite GaN", "Capture at the (0/-1) level of Mg_Ga in wurtzite GaN, alone and with a neighbouring defect", "Capture at the (0/-1) level of P_N in wurtzite GaN, alone and with a neighbouring defect"], "method": "Every value is calculated by DFT, and not measured, in our plane-wave PAW DFT code. Each is under its method's name: the screened hybrid HSE06; DD-r²SCAN, which is r²SCAN with a share of 1/ε∞ = 0.184 of unscreened exact exchange; the middle-range hybrid HISS; or plain r²SCAN, whose gap is too narrow. The cell has 156 sites, on r²SCAN's lattice, with one mean-value k-point and smooth cutoffs centred on 480 eV (HSE06 and HISS) and 510 eV (DD-r²SCAN and r²SCAN). Each charge's start came from a search of many sites, shapes and spins in r²SCAN and HSE06, on an earlier build. HSE06 relaxed those starts. To find two states that a downhill path joins, one charge's structure is then given the other charge and relaxed. Each method relaxed both states at those spins, and followed each along the line through the minima, with closed shells kept unpolarised. Lower electronic states were searched for at both minima's structures, and not at the other points. The points take a looser SCF tolerance than the default, which moved a test's energy by under 0.2 meV. Where the carrier leaves its orbital on the defect, the difference of the two curves is extended as a straight line. Levels have Kumagai and Oba's correction (Phys. Rev. B 89, 195205), and count from that method's own band edges. The ions beyond the cell are added, as a second vibration that a point charge displaces, to the relaxation energies, Huang–Rhys factors, light, barriers and cross-sections. Cross-sections follow Alkauskas, Yan and Van de Walle (Phys. Rev. B 90, 075202), on each method's anharmonic curves. All take HSE06's electron–phonon coupling with the bands within 26 meV of the edge, uncorrected for the cell's charge, and a point charge's Sommerfeld factor at HSE06's harmonic mean mass. That analysis is by our own code. There is no spin–orbit coupling, dispersion term, vibrational entropy or narrowing of the gap by vibrations.", "lab_check": {"result": "This kind missed most of the marks that were set before it was compared with measurements. Only its levels passed. The figures are HSE06's, mostly for Si, Ge and GaN, and no gate oxide or silicon nitride was checked.", "levels": "Passed in HSE06 and DD-r²SCAN, and missed in the other two. 55 of 57 were found, and missed by 0.13 eV on average (10% of the gap), and by up to 0.67. DD-r²SCAN's missed by 0.13, HISS's by 0.18 and r²SCAN's by 0.28. Differences within a host missed by 0.14 eV, which is 90% of their mean size, though those over 0.2 eV had the right sign in 93% of pairs. The only three in oxides (Ga₂O₃ and ZnO) were all about 0.4 eV too shallow (34 to 71% of their depth). HSE06's gaps of GaN and AlN are 8% too narrow, and the other hybrids' 5 to 16% too wide. Oxides' gaps may be further off.", "relaxation_energies": "Missed. 20 were too large by 0.17 eV on average (53% of the measured mean), as an offset and not a factor, and the other hybrids' were larger still. In GaN about 0.07 eV of that comes from how the measured ones are defined. Changes within a host were good to 28%, and those over 0.1 eV had the right sign in 96% of pairs. Ten phonon energies were 37% too low, largely as they leave out the ions beyond the cell.", "light": "Missed. All 16 energies were too low, by 0.45 eV on average (17%; DD-r²SCAN's missed by 12% and HISS's by 11%) and by up to 1.3 in ZnO, though changes over 0.2 eV within a host all had the right sign. Ten widths in GaN were within 11% on average, but their order was unreliable.", "cross_sections": "Missed badly. 30 of 44 got a value. The 16 that release under three times their relaxation energy were off by a median factor of 10, and by up to 10⁵. The other 14 were off by a median factor of about 6,000, and by up to 10¹⁰ or more, nearly all too low, as were all 7 at attractive centres.", "barriers": "Missed. The cross-sections' own had a value for only 11, which missed by 0.02 eV on average, or as much as their size. Of the 16 classical barriers on the curves, 8 were under 0.1 eV, and the rest were 0.12 to 2.3 eV. So a high barrier or a small cross-section here doesn't show that the real capture is slow."}, "known_error": "A random sample, of 69 levels of 25 defects, was repeated in HSE06 in a cell about twice as large, at one k-point. In gaps over 2 eV the levels moved by 0.3% of the gap on average, the relaxation energies by 1.5% of their mean and the barriers by 5% of theirs. In narrower gaps those were 1.3%, 7% and 27%, the last mostly in a few cases. Cross-sections typically moved under twofold, but at worst by over 10⁵ (in Ge). By the later, fuller set of those repeats, about one in nine distances between the minima, and one in seven Huang–Rhys factors, moved by 10% or more. Searching 26 crossings in all coordinates changed their barriers by about 20% of their mean, and lowered 5 by over 0.1 eV. In a small cell, VASP's HSE06 repeated 172 sums of the two relaxation energies to 0.3% of their mean in the wider gaps, and to 0.5% in the narrower. In one more it ended in another electronic state, and was 55% higher. A barrier that rests on an extended curve is rough. Searching 61 defects again, with three times the random moves, found a lower state at 7 of their 183 stable charges (4%).", "definitions": "Q is the mass-weighted distance along the straight line from the higher charge's minimum (x = 0) to the lower's (x = 1). A charge's relaxation energy is its energy at the other's structure above its own minimum. Its phonon energy is from the cell's curvature along Q about that minimum, and its Huang–Rhys factor counts the phonons in its relaxation. A barrier on the curves is the least classical energy at which the two states meet, with the carrier at its band's edge. Tunnelling or a crossing off the line can make a real activation energy far lower, and a repulsive centre's field adds to it. Marcus's is (released − λ)²/4λ, for the mean relaxation energy λ, where the two are within twofold. A capture is inverted if it releases more than the final charge's relaxation energy. Light's energies are vertical ones, between the level and that band's edge. They're given where they lie in the gap and both charges keep the carrier on the defect, and don't show that it glows. A width is at half height, for a Gaussian. It takes one vibration along the line for all those in the cell, and so is narrower than they would give wherever soft and stiff ones both take part. A cross-section is for direct capture by many phonons alone, into one final structure, and is the coefficient over √(3kT/m), with the density-of-states mass. It leaves out capture through excited or hydrogen-like states, other vibrations, Auger capture and light, so a real one can be far larger. The carrier is taken to be in its band, though many oxides trap holes by themselves. A host's atom between the sites, with an empty site beside it, has sometimes just swung aside by about 1 Å, with its bonds whole. A small v is a vacancy.", "notes_with_values_in_HSE06_unless_they_name_another_method": ["Some of these results are doubtful; see the notes after them."], "band_gap_eV": {"HSE06": 3.21, "DD-r²SCAN": 3.69, "HISS": 4.06, "r²SCAN": 2.36}, "level_above_valence_band_eV": {"HSE06": 1.07, "DD-r²SCAN": 1.3, "HISS": 1.38, "r²SCAN": 0.65}, "distance_between_the_minima_u½Å": {"HSE06": 1.53, "DD-r²SCAN": 1.55, "HISS": 1.61, "r²SCAN": 1.35}, "longest_move_of_an_atom_Å": {"HSE06": 0.09, "DD-r²SCAN": 0.09, "HISS": 0.1, "r²SCAN": 0.08}, "part_of_each_relaxation_energy_from_ions_beyond_the_cell_eV": 0.14, "states": [{"charge": 0, "net_spin_μB": 1, "structure_in_HSE06": "One Mg lies 0.59 Å from a 4-fold site of Ga, with 4 N at 1.99 to 2.57 Å and 1 P at 2.49 Å. One P lies on a 4-fold site of N, with 3 Ga at 2.23 Å and 1 Mg at 2.49 Å. Those two atoms are 2.49 Å apart.", "relaxation_energy_eV": {"HSE06": 0.47, "DD-r²SCAN": 0.49, "HISS": 0.57, "r²SCAN": 0.37}, "phonon_energy_meV": {"HSE06": 34, "DD-r²SCAN": 35, "HISS": 37, "r²SCAN": 33}, "Huang_Rhys_factor": {"HSE06": 11.0, "DD-r²SCAN": 12.0, "HISS": 13.0, "r²SCAN": 8.4}}, {"charge": -1, "net_spin_μB": 0, "structure_in_HSE06": "One Mg lies 0.50 Å from a 4-fold site of Ga, with 3 N at 2.02 Å and 1 P at 2.34 Å. One P lies on a 4-fold site of N, with 3 Ga at 2.19 Å and 1 Mg at 2.34 Å. Those two atoms are 2.34 Å apart.", "relaxation_energy_eV": {"HSE06": 0.54, "DD-r²SCAN": 0.57, "HISS": 0.64, "r²SCAN": 0.44}, "phonon_energy_meV": {"HSE06": 38, "DD-r²SCAN": 39, "HISS": 41, "r²SCAN": 38}, "Huang_Rhys_factor": {"HSE06": 12.0, "DD-r²SCAN": 12.0, "HISS": 14.0, "r²SCAN": 9.5}}], "electron_capture": {"reaction": "Mg_Ga–P_N(0) + e⁻ → Mg_Ga–P_N(-1)", "centre": "neutral", "energy_released_eV": {"HSE06": 2.15, "DD-r²SCAN": 2.39, "HISS": 2.68, "r²SCAN": 1.71}, "Marcus's_barrier_eV": {"HSE06": 1.34, "DD-r²SCAN": 1.64, "HISS": 1.8, "r²SCAN": 1.05}, "emitted_light_eV": {"HSE06": 1.61, "DD-r²SCAN": 1.83, "HISS": 2.04, "r²SCAN": 1.27}, "its_width_at_0_K_eV": {"HSE06": 0.4, "DD-r²SCAN": 0.41, "HISS": 0.43, "r²SCAN": 0.37}, "absorbed_light_that_frees_the_carrier_eV": {"HSE06": 2.61, "DD-r²SCAN": 2.89, "HISS": 3.25, "r²SCAN": 2.08}, "doubts_on_the_cross_section": "In HSE06 the capture releases over three times its relaxation energy, where one vibration gives far too little, and other routes usually take over.", "direct_multiphonon_cross_section_at_300_K_cm²": {"HSE06": "under 1e-24", "DD-r²SCAN": "under 1e-24", "HISS": "under 1e-24", "r²SCAN": 3.8e-23}, "in_HSE06": {"coupling_eV_per_u½Å": 0.0034, "coupling_taken_at": "Mg_Ga–P_N(-1)", "Sommerfeld_factor_at_300_K": 1.0}}, "hole_capture": {"reaction": "Mg_Ga–P_N(-1) + h⁺ → Mg_Ga–P_N(0)", "centre": "attractive", "energy_released_eV": {"HSE06": 1.07, "DD-r²SCAN": 1.3, "HISS": 1.38, "r²SCAN": 0.65}, "barrier_rests_on_an_extended_curve_in": "DD-r²SCAN, HISS and r²SCAN", "barrier_on_the_curves_eV": {"r²SCAN": 0.07}, "Marcus's_barrier_eV": {"HSE06": 0.16, "DD-r²SCAN": 0.28, "HISS": 0.25, "r²SCAN": 0.04}, "emitted_light_eV": {"HSE06": 0.6, "DD-r²SCAN": 0.8, "HISS": 0.81, "r²SCAN": 0.29}, "its_width_at_0_K_eV": {"HSE06": 0.36, "DD-r²SCAN": 0.36, "HISS": 0.39}, "absorbed_light_that_frees_the_carrier_eV": {"HSE06": 1.6, "DD-r²SCAN": 1.86, "HISS": 2.01, "r²SCAN": 1.1}, "doubts_on_the_cross_section": "The coupling along the line is very weak, as it is where symmetry forbids it, so other vibrations, or a band just past the edge, may carry the capture. An attractive centre often captures much faster through its hydrogen-like states.", "direct_multiphonon_cross_section_at_300_K_cm²": {"HSE06": 2.2e-18, "DD-r²SCAN": 1.1e-19, "HISS": 2.4e-19, "r²SCAN": 4.7e-17}, "its_range_among_the_hybrids_in_decades": 1.3, "in_HSE06": {"coupling_eV_per_u½Å": 0.0013, "coupling_taken_at": "Mg_Ga–P_N(0)", "Sommerfeld_factor_at_300_K": 12.0, "coefficient_at_300_K_cm³_per_s": 2.2e-11, "cross_section_cm²": {"150 K": 2.5e-18, "450 K": 2.8e-18}, "its_activation_energy_near_300_K_eV": 0.01}}, "agreement_between_methods": {"the_level_lies": {"in the gap's lower half": "HSE06, DD-r²SCAN, HISS and r²SCAN"}, "the_lower_barrier_on_the_curves_is": {"the hole's": "HSE06, DD-r²SCAN, HISS and r²SCAN"}, "the_electron's_capture_is": {"inverted": "HSE06, DD-r²SCAN, HISS and r²SCAN"}, "the_hole's_capture_is": {"inverted": "HSE06, DD-r²SCAN, HISS and r²SCAN"}, "range_of_λ_among_the_hybrids_as_percent_of_its_mean": 18}, "atoms_in_HSE06": {"orbital_that_takes_the_carrier": "By Löwdin's projections at x = 0.5 and one k-point, which can make like atoms differ, it has 54% on P1 (mostly p), 6% on N3 (mostly p), 6% on N2 (mostly p) and 6% on N1 (mostly p), and 4% on the half of the atoms that is furthest from the defect.", "bonds_and_near_distances_that_change_most_Å_from_0_to_-1": ["Mg1–P1 2.489 → 2.341", "N4–Mg1 2.566 → 2.695", "Ga3–P1 2.231 → 2.195", "Ga1–P1 2.231 → 2.194", "Ga2–P1 2.231 → 2.194", "Ga4–N3 1.932 → 1.900"], "columns": "atom | place at x = 0, in Å from the defect's middle | move to x = 1, in Å | moments at x = 0 and 1, in μB | Bader charges likewise", "nearest_atoms": ["Mg1 | 0.00 0.00 -1.24 | 0.00 0.00 0.09 | 0.06 0.00 | 1.67 1.67", "P1 | 0.00 0.00 1.24 | 0.00 0.00 -0.06 | 0.49 0.00 | -0.96 -1.29", "N1 | 1.72 -0.99 -1.36 | 0.01 -0.01 -0.05 | 0.05 0.00 | -1.79 -1.80", "N2 | 0.00 1.99 -1.35 | 0.00 0.01 -0.05 | 0.06 0.00 | -1.79 -1.81", "N3 | -1.72 -0.99 -1.36 | -0.01 -0.01 -0.05 | 0.06 0.00 | -1.79 -1.80", "Ga1 | -1.83 -1.05 1.98 | 0.06 0.04 0.02 | 0.03 0.00 | 1.53 1.49", "Ga2 | 0.00 2.10 1.98 | 0.00 -0.07 0.02 | 0.03 0.00 | 1.53 1.49", "Ga3 | 1.82 -1.05 1.98 | -0.06 0.04 0.03 | 0.03 0.00 | 1.53 1.49", "N4 | 0.01 0.00 -3.81 | 0.00 0.00 -0.04 | 0.00 0.00 | -1.73 -1.73", "Ga4 | -1.65 -0.95 -3.29 | 0.01 0.00 -0.02 | 0.01 0.00 | 1.67 1.67"]}, "curves_in_HSE06": {"columns": "x | Q in u½Å | the cell's energy in eV above its own minimum, of Mg_Ga–P_N(0) | of Mg_Ga–P_N(-1). Brackets mark a point that the curve leaves out, as one charge's electrons are changing their state there or before it, and a dash one that wasn't obtained.", "points": ["-2.88 | -4.40 | 2.597 | 5.213", "-2.10 | -3.21 | 1.396 | 3.443", "-1.37 | -2.09 | 0.596 | 2.071", "-0.66 | -1.00 | 0.138 | 1.046", "0.00 | 0.00 | 0.000 | 0.393", "0.25 | 0.38 | 0.020 | 0.224", "0.50 | 0.76 | 0.082 | 0.101", "0.75 | 1.14 | 0.183 | 0.025", "1.00 | 1.53 | 0.326 | 0.000", "1.59 | 2.42 | 0.814 | 0.147", "2.18 | 3.33 | (1.417) | 0.613", "2.76 | 4.22 | – | 1.415", "3.35 | 5.12 | – | 2.619"]}, "host_crystal": {"primitive_cell_Å": ["3.1839 0.0000 0.0000", "-1.5920 2.7574 0.0000", "0.0000 0.0000 5.1846"], "supercell_matrix": [[3, -1, 1], [-2, -3, 2], [1, -2, -2]], "nearest_image_Å": 12.6, "means_over_directions_in_r²SCAN": {"optical_permittivity": 5.43, "static_permittivity": 9.95, "mean_longitudinal_optical_phonon_meV": 91}, "masses_of_one_band_and_valley_in_HSE06": {"electron": {"density_of_states": 0.2, "harmonic_mean": 0.2}, "hole": {"density_of_states": 1.4, "harmonic_mean": 0.51}}}, "notes_on_the_results": {"notes_with_values_in_HSE06_unless_they_name_another_method": ["In the search for starts this pair at -1 lay above its separated parts at every Fermi level, so there it isn't bound, and would last only while they can't move."]}, "run_times": ["HSE06 relaxation and search for lower electronic states in our DFT code, 3 runs (156 atoms): 21 to 22 s each on one H100.", "HSE06 in our DFT code: both charges' relaxations, the points of both curves, and the searches for lower electronic states (156 atoms): 160 s on one H100.", "HSE06 relaxation of the perfect supercell, and band edges in the primitive cell, in our DFT code (156 atoms): 19 s on one H200.", "HSE06 electron–phonon couplings with the band edges in our DFT code (156 atoms): 128 s on one H100.", "DD-r²SCAN in our DFT code: both charges' relaxations, the points of both curves, and the searches for lower electronic states (156 atoms): 195 s on one H100.", "DD-r²SCAN relaxation of the perfect supercell, and band edges in the primitive cell, in our DFT code (156 atoms): 17 s on one H200.", "HISS in our DFT code: both charges' relaxations, the points of both curves, and the searches for lower electronic states (156 atoms): 229 s on one H100.", "HISS relaxation of the perfect supercell, and band edges in the primitive cell, in our DFT code (156 atoms): 28 s on one H200.", "r²SCAN in our DFT code: both charges' relaxations, the points of both curves, and the searches for lower electronic states (156 atoms): 645 s on 32 vCPUs (Intel Xeon 6975P-C).", "r²SCAN relaxation of the perfect supercell, and band edges in the primitive cell, in our DFT code (156 atoms): 12 s on one H200."]}